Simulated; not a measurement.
{"formula": "K3Pa3PuSe8", "space_group": "R-3m", "property": "relaxed structure and formation energy", "method": {"name": "r²SCAN+rVV10", "program": "dft", "known_error": "On compounds of Pa to Cm in our tests, with or without rVV10, it missed over 50 measured formation enthalpies by 0.07 to 0.08 eV per atom and 147 volumes by 2.2% on average."}, "notes": ["A learned potential took the relaxation's first steps, and DFT finished it. No distortion of lower symmetry was looked for, except any that an order of spins or orbitals brings, so the crystal may be unstable against one.", "The values with spin–orbit coupling rest on a further run, with no atom moved and the spins started along c. All the others leave it out. With Pa to Cm we haven't tested the coupling's effect on the formation energy against measurement, and it can differ much between functionals and between programs.", "The hull is built from a list of measured and predicted phases of these elements, in the same method. Most of those were relaxed by a learned potential and then loosely by DFT, which in a few left the potential's cell as it was.", "In our tests the cohesive energies of Th to Cm missed by up to 1 eV per atom.", "The density takes Pu's mass number as 244.", "A label such as Se1 counts that element's sites, in the structure's order.", "The formation energy is relative to bcc K, tetragonal Pa, distorted δ-Pu (not its usual form, antiferromagnetic in r²SCAN+rVV10, unlike the real metal) and trigonal Se.", "Our list of phases has no other structure of this formula, so none was compared.", "Few compounds of Pa have been made, so a missing competing phase is likelier than usual.", "A partly filled 5f shell has several states in r²SCAN, and a calculation can end in one that is up to 0.1 eV per atom above the lowest, with another gap and another ranking of the magnetic orders.", "The moments on protactinium and plutonium are the spins alone, without the orbital moment, which opposes the spin and is usually as large or larger. The real moments on protactinium and plutonium, and their order, may be quite different, or they may vanish. With five 5f electrons plutonium's real moment is about 1 μB at most, and with six it is zero, so a larger spin here doesn't mean a larger real moment.", "Protactinium and plutonium have no stable isotopes, so this crystal is radioactive.", "r²SCAN+rVV10 can give a metal moments that are too large, or that the real one lacks, and can choose the wrong order."], "caution": "Some of these results are doubtful; see the notes after them.", "structure": {"cell": {"a": 8.382, "c": 23.02}, "sites": [["K", "9d", 0.5, 0, 0.5], ["Pa", "9e", 0.5, 0, 0], ["Pu", "3a", 0, 0, 0], ["Se", "6c", 0, 0, 0.2621], ["Se", "18h", 0.1634, 0.8366, 0.5965]], "relaxed_in": "r²SCAN+rVV10", "before_relaxation": {"source": "a calculated one from the Alexandria database", "space_group": "R-3m", "cell": {"a": 8.383, "c": 23.534}, "sites": [["K", "9d", 0.5, 0, 0.5], ["Pa", "9e", 0.5, 0, 0], ["Pu", "3a", 0, 0, 0], ["Se", "6c", 0, 0, 0.2636], ["Se", "18h", 0.1628, 0.8372, 0.5981]]}}, "values": {"formation_energy_eV_per_atom": -1.636, "energy_above_hull_meV_per_atom": 53, "cohesive_energy_eV_per_atom": 4.88, "band_gap_eV": 0.0, "states_at_fermi_level_per_eV_per_atom": 0.52, "unenhanced_sommerfeld_coefficient_mJ_per_K2_per_mol_of_atoms": 1.23, "density_g_per_cm3": 6.0, "volume_Å3_per_atom": 31.13, "magnetic_order": "antiferromagnetic", "kind_of_order_is_decided_in_this_method": true, "net_moment_μB_per_formula_unit": 0.0, "formation_energy_with_spin_orbit_eV_per_atom": -1.624, "band_gap_with_spin_orbit_eV": 0.0, "states_at_fermi_level_with_spin_orbit_per_eV_per_atom": 0.67, "dimensions_of_bonding": 3, "is_polar": false, "nearest_neighbours_Å": {"Pa–Se": 2.89, "Pu–Se": 2.95, "K–Se": 3.27}, "neighbours": {"K": "6 Se (2 at 3.27 and 4 at 3.30 Å) [KSe₆ octahedron, angles 79 to 101°]", "Pa": "6 Se (4 at 2.89 and 2 at 2.92 Å) [PaSe₆ octahedron]", "Pu": "6 Se at 2.95 Å [PuSe₆ octahedron]", "Se1": "3 Pa at 2.92 Å and 3 K at 3.27 Å", "Se2": "2 Pa at 2.89 Å, 1 Pu at 2.95 Å and 2 K at 3.30 Å"}, "lowest_mixture_of_other_formulas": [{"formula": "K2PaSe3", "space_group": "C2/m", "share_of_atoms": 0.48, "formation_energy_eV_per_atom": -1.662, "structure_is_from": "Alexandria"}, {"formula": "Pa2Se3", "space_group": "Pnma", "share_of_atoms": 0.267, "formation_energy_eV_per_atom": -1.588, "structure_is_by_analogy": true}, {"formula": "K3PaPu2Se6", "space_group": "C2/m", "share_of_atoms": 0.16, "formation_energy_eV_per_atom": -1.77, "structure_is_from": "Alexandria"}, {"formula": "Pu3Se4", "space_group": "I-43d", "share_of_atoms": 0.093, "formation_energy_eV_per_atom": -1.984, "structure_is_from": "the Materials Project"}], "energy_above_that_mixture_meV_per_atom": 53}, "notes_on_the_results": {"notes": ["The states at the Fermi level are averaged over about 0.1 eV. Its bands overlap so little that this average may be what gives it most of them, so they and the Sommerfeld coefficient are only rough.", "Through its 6 Se, Pa shares edges with 4 Pa and 2 Pu. Through its 6 Se, Pu shares edges with 6 Pa. That count leaves out K.", "Any gap is under 0.05 eV, as the valence and conduction bands touch or nearly do. They are at most 0.01 eV apart. r²SCAN puts the filled 5f levels of protactinium and plutonium too high and the empty ones too low, which can close a gap."]}, "run_times": {"relaxation_and_ground_state": ["The learned potential PET-OMat, first guess at the structure, which DFT may not use (15 atoms): 13 s on 4 vCPUs (AMD EPYC).", "r²SCAN+rVV10 single point, 2 runs (15 atoms, spin-polarised): 71 s (50 k-points, light settings) and 1.8 min (25 k-points) on 4 vCPUs (AMD EPYC).", "r²SCAN+rVV10 single point, 20 runs (spin-polarised): from 34 s (15 atoms, 128 k-points, light settings) to 24 min (30 atoms, 64 k-points, light settings) on 16 vCPUs, summing to 99 min.", "r²SCAN+rVV10 relaxation (15 atoms, 108 k-points, spin-polarised, 7 steps): 2.8 min on 16 vCPUs (AMD EPYC).", "r²SCAN+rVV10 single point with band energies (60 atoms, 64 k-points, bands at 20 k-points, spin-polarised): 14 min on 16 vCPUs (Intel Xeon).", "r²SCAN+rVV10 single point with density of states (60 atoms, 16 k-points, 128-point k-mesh for the density of states, spin-polarised): 19 min on 16 vCPUs (Intel Xeon).", "r²SCAN+rVV10+SOC single point with density of states (60 atoms, 16 k-points, 128-point k-mesh for the density of states): 49 min on 32 vCPUs (AMD EPYC).", "Together these used 62 vCPU-hours."]}}